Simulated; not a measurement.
{"series": "Selective deposition: a layer of BuPO₃H₂ [butylphosphonic acid] on each surface", "what_changes": "the surface", "about": "These values are gathered from the members' own records, and the series may have further members that aren't given here. A pair of members is compared in the methods that have both. The methods disagree on it if two put it in opposite orders, each by more than any stated margin, and it's otherwise too close to tell if one is within that margin. Signs are counted likewise. A percentage is null where the mean size is within the margin. Agreement between methods doesn't show that they're right.", "quantities": [{"quantity": "the energy of adding the first molecule, in eV", "methods_and_checks": [{"for": ["AlN(0001), with NH₂ on three in four of the top Al atoms and NH₃ on the rest", "Cu₂O(100) with 5.6 bridging OH per nm² (a model of copper's native oxide)", "Si(100)-(2×1), with one H on each dimer atom", "amorphous Al₂O₃ with 7.2 OH per nm²", "amorphous HfO₂ with 6.7 OH per nm²", "amorphous MoO₃ with 4.1 OH per nm² (a model of molybdenum's native oxide)", "amorphous SiO₂ with 4.1 OH per nm²", "amorphous Ta₂O₅ with 4.7 OH per nm²", "amorphous TiO₂ with 4.1 OH per nm²", "amorphous WO₃ with 4.1 OH per nm² (a model of tungsten's native oxide)", "hydroxylated monoclinic ZrO₂(-111), with 4.5 bridging OH per nm²", "methylated amorphous SiO₂ (a model of SiOCH), with 2.8 Si–CH₃ and 1.4 OH per nm²", "wurtzite CoO(0001) with 5.7 bridging OH per nm² (a model of cobalt's native oxide)"], "about": "Plane-wave PAW DFT on slabs in the DFT code, with no zero-point terms. Learned potentials proposed the packings, r²SCAN+rVV10 relaxed them, and any other method is a single point on those. Each energy is that of its own equation, and the full layer is by our own criterion. A lower packing may exist. This method's transition states missed our check against measurements: r²SCAN+rVV10 put 18 of 19, mostly of small molecules on silicon and metals, lower against the gas than experiments do, and was off by 0.38 eV on average (76% of their mean size, or 3.7 decades in a rate at 250 °C), and rev-vdW-DF2 by 0.30 eV (59%). A second check judged r²SCAN+rVV10's mean errors by pass marks that we fixed beforehand. Its measurements are mostly of small molecules, and its desorptions mostly of weakly bound ones, near 200 K. The 55 free-energy barriers to desorption from metals were 22% off, mostly too high, which passes, but is no better than guessing one value for all (rev-vdW-DF2 was 30% off, mostly too low, and misses). Without Au and Ag r²SCAN+rVV10's error is 32%, which would miss. The 31 on bare oxides and graphite were 18% off, which passes (rev-vdW-DF2 was 29% off, and misses). The 20 prefactors of desorption were 1.5 decades off, mostly too high, which only just passes, but is no better than guessing one value for all. The 16 free-energy barriers to a first reaction on metals were 26% off, mostly too low, which misses (rev-vdW-DF2 was 26% off, mostly too low, and misses). The 14 free-energy barriers to a layer's decomposition on metals were 51% off, mostly too high, which misses, and is no better than guessing one value for all (rev-vdW-DF2 was 50% off, and misses). The worst was four times too high, in a perfect layer that left its fragments no free site, and 3 more layers gave no value. The 10 chances that a precursor reacts at a collision were 4.2 decades off, too high in 8, which misses, and is no better than guessing one value for all (rev-vdW-DF2 was 4.0 decades off, too high in 8, and misses). About half of those references are our estimates from the dose that saturates a face, whereas the calculation is for its best site. The 12 chances that H₂ or CH₄ reacts at a collision with a metal were 1.6 decades off, too high in 12, which passes (rev-vdW-DF2 was 1.0 decades off, too high in 10, and passes). The 43 full layers' densities were 27% off, which misses. On metals the outcome was right for 42 of 43 molecules that react on heating, and 18 of 27 that leave whole, which misses. Another 5 of its slowest cases hadn't ended. No rate was checked for a precursor of Mo, Ru or Hf, on a native oxide, or for any precursor on a layer. These are calculated steps on ideal slabs, and no forecast of whether or where a film grows, even where the methods agree. A rule that we built on such steps called 22 of 50 published cases of selective deposition rightly (44%), where always saying “no selectivity” gets 25."}, {"for": ["TiN(111), with a full layer of O in the places of the next N, and H on one O in three", "a disordered RuO₂ layer on Ru(0001), with 3.8 OH per nm² (a model of ruthenium's native oxide)", "bare C54-TiSi₂(001)", "bare Cu(111)", "bare Mo(110)", "bare Pt(111)", "bare Ru(0001)", "bare TiN(100)", "bare W(110)", "bare cubic TaN(100), distorted"], "about": "Plane-wave PAW DFT on slabs in the DFT code, with no zero-point terms. Learned potentials proposed the packings, r²SCAN+rVV10 relaxed them, and any other method is a single point on those. Each energy is that of its own equation, and the full layer is by our own criterion. A lower packing may exist. This method's transition states missed our check against measurements: r²SCAN+rVV10 put 18 of 19, mostly of small molecules on silicon and metals, lower against the gas than experiments do, and was off by 0.38 eV on average (76% of their mean size, or 3.7 decades in a rate at 250 °C), and rev-vdW-DF2 by 0.30 eV (59%). A second check judged r²SCAN+rVV10's mean errors by pass marks that we fixed beforehand. Its measurements are mostly of small molecules, and its desorptions mostly of weakly bound ones, near 200 K. The 55 free-energy barriers to desorption from metals were 22% off, mostly too high, which passes, but is no better than guessing one value for all (rev-vdW-DF2 was 30% off, mostly too low, and misses). Without Au and Ag r²SCAN+rVV10's error is 32%, which would miss. The 31 on bare oxides and graphite were 18% off, which passes (rev-vdW-DF2 was 29% off, and misses). The 20 prefactors of desorption were 1.5 decades off, mostly too high, which only just passes, but is no better than guessing one value for all. The 16 free-energy barriers to a first reaction on metals were 26% off, mostly too low, which misses (rev-vdW-DF2 was 26% off, mostly too low, and misses). The 14 free-energy barriers to a layer's decomposition on metals were 51% off, mostly too high, which misses, and is no better than guessing one value for all (rev-vdW-DF2 was 50% off, and misses). The worst was four times too high, in a perfect layer that left its fragments no free site, and 3 more layers gave no value. The 10 chances that a precursor reacts at a collision were 4.2 decades off, too high in 8, which misses, and is no better than guessing one value for all (rev-vdW-DF2 was 4.0 decades off, too high in 8, and misses). About half of those references are our estimates from the dose that saturates a face, whereas the calculation is for its best site. The 12 chances that H₂ or CH₄ reacts at a collision with a metal were 1.6 decades off, too high in 12, which passes (rev-vdW-DF2 was 1.0 decades off, too high in 10, and passes). The 43 full layers' densities were 27% off, which misses. On metals the outcome was right for 42 of 43 molecules that react on heating, and 18 of 27 that leave whole, which misses. Another 5 of its slowest cases hadn't ended. No rate was checked for a precursor of Mo, Ru or Hf, on a native oxide, or for any precursor on a layer. The agreement is also counted without RPBE, for lack of a dispersion term. These are calculated steps on ideal slabs, and no forecast of whether or where a film grows, even where the methods agree. A rule that we built on such steps called 22 of 50 published cases of selective deposition rightly (44%), where always saying “no selectivity” gets 25."}, {"for": ["bare Co(0001)"], "about": "Plane-wave PAW DFT on slabs in the DFT code, with no zero-point terms. Learned potentials proposed the packings, r²SCAN+rVV10 relaxed them, and any other method is a single point on those. Each energy is that of its own equation, and the full layer is by our own criterion. A lower packing may exist. This method's transition states missed our check against measurements: r²SCAN+rVV10 put 18 of 19, mostly of small molecules on silicon and metals, lower against the gas than experiments do, and was off by 0.38 eV on average (76% of their mean size, or 3.7 decades in a rate at 250 °C), and rev-vdW-DF2 by 0.30 eV (59%). A second check judged r²SCAN+rVV10's mean errors by pass marks that we fixed beforehand. Its measurements are mostly of small molecules, and its desorptions mostly of weakly bound ones, near 200 K. The 55 free-energy barriers to desorption from metals were 22% off, mostly too high, which passes, but is no better than guessing one value for all (rev-vdW-DF2 was 30% off, mostly too low, and misses). Without Au and Ag r²SCAN+rVV10's error is 32%, which would miss. The 31 on bare oxides and graphite were 18% off, which passes (rev-vdW-DF2 was 29% off, and misses). The 20 prefactors of desorption were 1.5 decades off, mostly too high, which only just passes, but is no better than guessing one value for all. The 16 free-energy barriers to a first reaction on metals were 26% off, mostly too low, which misses (rev-vdW-DF2 was 26% off, mostly too low, and misses). The 14 free-energy barriers to a layer's decomposition on metals were 51% off, mostly too high, which misses, and is no better than guessing one value for all (rev-vdW-DF2 was 50% off, and misses). The worst was four times too high, in a perfect layer that left its fragments no free site, and 3 more layers gave no value. The 10 chances that a precursor reacts at a collision were 4.2 decades off, too high in 8, which misses, and is no better than guessing one value for all (rev-vdW-DF2 was 4.0 decades off, too high in 8, and misses). About half of those references are our estimates from the dose that saturates a face, whereas the calculation is for its best site. The 12 chances that H₂ or CH₄ reacts at a collision with a metal were 1.6 decades off, too high in 12, which passes (rev-vdW-DF2 was 1.0 decades off, too high in 10, and passes). The 43 full layers' densities were 27% off, which misses. On metals the outcome was right for 42 of 43 molecules that react on heating, and 18 of 27 that leave whole, which misses. Another 5 of its slowest cases hadn't ended. No rate was checked for a precursor of Mo, Ru or Hf, on a native oxide, or for any precursor on a layer. These are calculated steps on ideal slabs, and no forecast of whether or where a film grows, even where the methods agree. A rule that we built on such steps called 22 of 50 published cases of selective deposition rightly (44%), where always saying “no selectivity” gets 25."}], "members": [{"member": "AlN(0001), with NH₂ on three in four of the top Al atoms and NH₃ on the rest", "note": "BuPO₃H₂ → PC₄H₁₀O₃* + H*, up to 4.0 per nm². Its own record lists a doubt.", "r²SCAN+rVV10": -1.61, "rev-vdW-DF2": -1.46, "optB88-vdW": -1.66, "HSE06-D3(BJ)": -1.65, "ωB97M-V": -1.53}, {"member": "Si(100)-(2×1), with one H on each dimer atom", "note": "BuPO₃H₂ + H* → PC₄H₁₀O₃* + H₂, up to 5.1 per nm². Its own record lists a doubt. Our H-terminated Si(100) is taken to keep all its H, but a dimer's loss of H₂ costs only 2.2 eV on average in r²SCAN+rVV10. So a hot face has some bare dimers, whose reactions are left out, and can outweigh those that are given.", "r²SCAN+rVV10": -1.17, "rev-vdW-DF2": -1.15, "optB88-vdW": -1.35, "HSE06-D3(BJ)": -1.19, "ωB97M-V": -1.27}, {"member": "TiN(111), with a full layer of O in the places of the next N, and H on one O in three", "note": "BuPO₃H₂ → BuPO₃H₂*, up to 4.9 per nm². Our oxidised TiN ends in a closed, ordered layer, in which each O is bonded to three Ti, with no terminal OH or open Ti. In r²SCAN+rVV10 at 250 °C, eight inhibitors reacted 3 to 26 decades more slowly on it than on our amorphous TiO₂, so a real, disordered oxide on TiN may be far more reactive.", "r²SCAN+rVV10": -1.58, "rev-vdW-DF2": -1.44, "optB88-vdW": -1.64, "RPBE": -0.2}, {"member": "a disordered RuO₂ layer on Ru(0001), with 3.8 OH per nm² (a model of ruthenium's native oxide)", "note": "BuPO₃H₂ + OH* → PC₄H₁₀O₃* + H₂O, up to 3.8 per nm². Its own record lists a doubt.", "r²SCAN+rVV10": -1.86, "rev-vdW-DF2": -1.62, "optB88-vdW": -1.79, "RPBE": -0.57}, {"member": "amorphous HfO₂ with 6.7 OH per nm²", "note": "BuPO₃H₂ + OH* → PC₄H₁₀O₃* + H₂O, up to 3.3 per nm². Its own record lists a doubt.", "r²SCAN+rVV10": -2.15, "rev-vdW-DF2": -1.81, "optB88-vdW": -2.03, "HSE06-D3(BJ)": -2.25, "ωB97M-V": -2.28}, {"member": "amorphous MoO₃ with 4.1 OH per nm² (a model of molybdenum's native oxide)", "note": "BuPO₃H₂ + OH* → PC₄H₁₀O₃* + H₂O, up to 3.4 per nm². Its own record lists a doubt.", "r²SCAN+rVV10": -0.97, "rev-vdW-DF2": -0.87, "optB88-vdW": -1.01, "HSE06-D3(BJ)": -1.05, "ωB97M-V": -0.83}, {"member": "amorphous SiO₂ with 4.1 OH per nm²", "note": "BuPO₃H₂ + OH* → PC₄H₁₀O₃* + H₂O, up to 3.4 per nm².", "rev-vdW-DF2": -0.99, "optB88-vdW": -1.17, "HSE06-D3(BJ)": -1.16, "ωB97M-V": -1.01}, {"member": "amorphous Ta₂O₅ with 4.7 OH per nm²", "note": "BuPO₃H₂ + OH* → PC₄H₁₀O₃* + H₂O, up to 4.7 per nm². Its own record lists a doubt.", "r²SCAN+rVV10": -1.52, "rev-vdW-DF2": -1.37, "optB88-vdW": -1.64, "HSE06-D3(BJ)": -1.72, "ωB97M-V": -1.68}, {"member": "amorphous TiO₂ with 4.1 OH per nm²", "note": "BuPO₃H₂ + OH* → PC₄H₁₀O₃* + H₂O, up to 3.4 per nm².", "r²SCAN+rVV10": -1.54, "rev-vdW-DF2": -1.34, "optB88-vdW": -1.51, "HSE06-D3(BJ)": -1.65, "ωB97M-V": -1.59}, {"member": "amorphous WO₃ with 4.1 OH per nm² (a model of tungsten's native oxide)", "note": "BuPO₃H₂ + OH* → PC₄H₁₀O₃* + H₂O, up to 1.4 per nm². Its own record lists a doubt.", "r²SCAN+rVV10": -1.2, "rev-vdW-DF2": -1.11, "optB88-vdW": -1.31, "HSE06-D3(BJ)": -1.25, "ωB97M-V": -1.2}, {"member": "bare C54-TiSi₂(001)", "note": "BuPO₃H₂ → PC₄H₁₀O₃* + H*, up to 3.8 per nm². Its own record lists a doubt.", "r²SCAN+rVV10": -3.53, "rev-vdW-DF2": -3.34, "optB88-vdW": -3.5, "RPBE": -1.73}, {"member": "bare Co(0001)", "note": "BuPO₃H₂ → PC₄H₁₀O₃* + ½ H₂ (scission of its O–H bond), up to 5.4 per nm².", "r²SCAN+rVV10": -2.06, "rev-vdW-DF2": -1.34, "optB88-vdW": -1.49, "RPBE": 0.14}, {"member": "bare Cu(111)", "note": "BuPO₃H₂ → PC₄H₁₀O₃* + ½ H₂ (scission of its O–H bond), up to 5.4 per nm².", "r²SCAN+rVV10": -1.5, "rev-vdW-DF2": -1.01, "optB88-vdW": -1.19, "RPBE": 0.37}, {"member": "bare Mo(110)", "note": "BuPO₃H₂ → PC₄H₁₀O₃* + ½ H₂ (scission of its O–H bond), up to 5.9 per nm². Its own record lists a doubt.", "r²SCAN+rVV10": -3.11, "rev-vdW-DF2": -2.81, "optB88-vdW": -2.94, "RPBE": -1.25}, {"member": "bare Pt(111)", "note": "BuPO₃H₂ → PC₄H₁₀O₃* + ½ H₂ (scission of one of its C–H bonds), up to 4.8 per nm². Its own record lists a doubt.", "r²SCAN+rVV10": -1.19, "rev-vdW-DF2": -0.79, "optB88-vdW": -0.89, "RPBE": 0.94}, {"member": "bare Ru(0001)", "note": "BuPO₃H₂ → PC₄H₁₀O₃* + ½ H₂ (scission of its O–H bond), up to 5.7 per nm².", "r²SCAN+rVV10": -2.27, "rev-vdW-DF2": -1.89, "optB88-vdW": -2.03, "RPBE": -0.39}, {"member": "bare TiN(100)", "note": "BuPO₃H₂ → PC₄H₁₀O₃* + ½ H₂ (scission of its O–H bond at the face's N), up to 5.6 per nm². Its own record lists a doubt.", "r²SCAN+rVV10": -3.25, "rev-vdW-DF2": -2.82, "optB88-vdW": -3.09, "RPBE": -1.4}, {"member": "bare W(110)", "note": "BuPO₃H₂ → PC₄H₁₀O₃* + ½ H₂ (scission of its O–H bond), up to 5.4 per nm². Its own record lists a doubt.", "r²SCAN+rVV10": -2.98, "rev-vdW-DF2": -2.68, "optB88-vdW": -2.82, "RPBE": -1.16}, {"member": "bare cubic TaN(100), distorted", "note": "BuPO₃H₂ → PC₄H₁₀O₃* + ½ H₂ (scission of its O–H bond on the face's metal atoms), up to 5.2 per nm². Its own record lists a doubt. Our TaN(100) has only three planes, which may be too few. ", "r²SCAN+rVV10": -4.09, "rev-vdW-DF2": -3.64, "optB88-vdW": -3.84, "RPBE": -1.93}, {"member": "methylated amorphous SiO₂ (a model of SiOCH), with 2.8 Si–CH₃ and 1.4 OH per nm²", "note": "BuPO₃H₂ + OH* → PC₄H₁₀O₃* + H₂O, up to 0.7 per nm². Its own record lists a doubt.", "r²SCAN+rVV10": -0.58, "rev-vdW-DF2": -0.48, "optB88-vdW": -0.73, "HSE06-D3(BJ)": -0.67, "ωB97M-V": -0.69}, {"member": "wurtzite CoO(0001) with 5.7 bridging OH per nm² (a model of cobalt's native oxide)", "note": "BuPO₃H₂ → PC₄H₁₀O₃* + H*, up to 2.8 per nm². Its own record lists a doubt. On the cobalt oxide, rev-vdW-DF2 and optB88-vdW nearly close the slab's gap (to 0.1 and 0.2 eV, against 0.9 in r²SCAN+rVV10 and 2.6 in HSE06-D3(BJ)), so their values there deserve less trust. For two layers' loss by heat they put the products 0.4 to 1.1 eV (18 to 36%) below r²SCAN+rVV10's, where HSE06-D3(BJ) put them 0.3 eV above.", "r²SCAN+rVV10": -3.22, "rev-vdW-DF2": -2.78, "optB88-vdW": -3.01, "HSE06-D3(BJ)": -3.38}]}, {"quantity": "the mean energy of adding a molecule, up to the full layer, in eV"}]}